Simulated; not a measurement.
{"formula": "Sr2Nb2O7", "space_group": "Cmc2_1", "property": "elastic stiffness", "method": {"name": "r²SCAN, from the stresses under strains of about 1% with the atoms relaxed, at 0 K", "program": "dft", "known_error": "In our tests of r²SCAN on semiconductors and insulators without moments, the bulk modulus was typically 6% from the measured one (167 crystals), and the shear modulus 4%, mostly too high (57)."}, "notes": ["The constants are the independent ones, in Voigt's notation, with x along a and y in the plane of a and b.", "The first three moduli are a polycrystal's, as Hill's means of Reuss's and Voigt's bounds, and they give the sound speeds and the Debye temperature. The hydrostatic bulk modulus is a single crystal's, in the limit of zero pressure. The minimum conductivity is Cahill's estimate of what vibrations alone would carry in the same solid fully disordered, at high temperature, and isn't the crystal's.", "An elastically stable crystal can still have unstable vibrations.", "The remaining notes are on the crystal's structure and ground state.", "In a wide-gap oxide of Ti, V, Nb, Ta, Mo or W, the gap in r²SCAN is typically 0 to 15% below the measured edge of absorption, by our tests."], "values": {"bulk_modulus_GPa": 110, "shear_modulus_GPa": 61.5, "young_modulus_GPa": 156, "poisson_ratio": 0.26, "elastically_stable": true, "elastic_constants_GPa": {"C11": 302, "C12": 58.8, "C13": 121, "C22": 130, "C23": 49.4, "C33": 189, "C44": 37.2, "C55": 99.0, "C66": 63.1}, "density_g_per_cm3": 5.14, "hydrostatic_bulk_modulus_GPa": 99.0, "bulk_modulus_bounds_GPa": [99.0, 120], "shear_modulus_bounds_GPa": [57.1, 66.0], "universal_anisotropy_index": 1.0, "bulk_over_shear_modulus": 1.78, "young_moduli_along_x_y_z_GPa": [218, 114, 135], "linear_compressibilities_along_x_y_z_per_TPa": [0.86, 6.08, 3.15], "longitudinal_sound_speed_km_per_s": 6.1, "transverse_sound_speed_km_per_s": 3.46, "mean_sound_speed_km_per_s": 3.85, "debye_temperature_K": 476, "minimum_lattice_thermal_conductivity_W_per_m_K": 1.3}, "measured": ["Measured: density 5.1 g/cm³ (X-ray density).", "Measured: density 5.206 g/cm³ (from XRD lattice parameters)."], "structure": {"cell": {"a": 3.961, "b": 26.88, "c": 5.736}, "sites": [["Sr", "4a", 0, 0.0515, 0], ["Sr", "4a", 0, 0.2078, 0.4339], ["Nb", "4a", 0, 0.3383, 0.4677], ["Nb", "4a", 0, 0.4419, 0.9989], ["O", "4a", 0, 0.0486, 0.5265], ["O", "4a", 0, 0.1508, 0.0029], ["O", "4a", 0, 0.2855, 0.6798], ["O", "4a", 0, 0.3001, 0.2056], ["O", "4a", 0, 0.3895, 0.7947], ["O", "4a", 0, 0.4073, 0.3027], ["O", "4a", 0, 0.4924, 0.752]], "relaxed_in": "r²SCAN", "starting_structure": "a measured one from the Crystallography Open Database"}, "ground_state": {"method": "r²SCAN", "program": "dft", "energy_above_hull_meV_per_atom": 0, "magnetic_order": "none"}, "run_times": {"this_property": ["r²SCAN relaxation in a fixed cell for the elastic constants, 7 runs (22 atoms, 80 k-points): from 24 s (3 steps) to 3.1 min (13 steps) on 16 vCPUs, summing to 15 min."]}}